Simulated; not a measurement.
{"formula": "Sr3Pd2Sn3", "space_group": "Cmcm", "property": "Bader charges", "method": {"name": "r²SCAN, with Bader's analysis of the density", "program": "our DFT code", "known_error": "In our tests on over 100 crystals, our DFT code's and VASP's mean charges of an element differed by 0.01 e in the median, and by about 0.3 e at most, in perchlorates, where our DFT code's match a calculation with all the electrons."}, "notes": ["Sites are numbered by element in the order of the structure's list, and are given only where an element's atoms differ by 0.05 e or more.", "A Bader charge is not an oxidation state: in a salt it's usually smaller, and in an alloy it also counts how the atoms share the space.", "Our own script averages the atoms' charges, and gives any maximum of the density on a bond between two like atoms of a non-metal or metalloid to those atoms.", "Electrons between the atoms, as in an electride, count as an atom's unless the density has a maximum there.", "The values leave out spin–orbit coupling."], "values": {"mean_charges_e": {"Sr": 1.34, "Pd": -1.08, "Sn": -0.63}, "charges_of_unlike_sites_e": {"Sn1": -1.23, "Sn2": -0.33}, "mean_basin_volumes_Å3": {"Sr": 20.7, "Pd": 27.8, "Sn": 34.2}}, "structure": {"cell": {"a": 4.765, "b": 11.405, "c": 16.22}, "sites": [["Sr", "4c", 0, 0.132, 0.25], ["Sr", "8f", 0, 0.4217, 0.1111], ["Pd", "8f", 0, 0.2897, 0.6002], ["Sn", "4c", 0, 0.8309, 0.25], ["Sn", "8f", 0, 0.1365, 0.0359]], "relaxed_in": "r²SCAN", "starting_structure": "a calculated one from the Alexandria database"}, "ground_state": {"method": "r²SCAN", "program": "our DFT code", "energy_above_hull_meV_per_atom": 45, "magnetic_order": "none"}, "run_times": {"this_property": ["Our DFT code, r²SCAN single point with Bader charges (16 atoms, 288 k-points): 25 s on 16 vCPUs (AMD EPYC)."]}}